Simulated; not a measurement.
{"title": "HF replacing NH₂ on (*N)₂(*NH)Si(NH₂), with a second HF as the proton's relay, on β-Si₃N₄(0001) with 6.0 NH₂ and 6.0 NH per nm²", "sort": "exchange of an end group", "process": "chemical etching, by neutral molecules or atoms in a vacuum, with no ions, light or solvent", "equation": "(*N)₂(*NH)Si(NH₂) + HF(g) + HF(g) → (*N)₂(*NH)SiF + HF(g) + NH₃(g)", "notation": "A star marks an atom that is bound to the rest of the solid, a dot a dangling bond, and (g) one molecule or atom in the gas.", "surface": "β-Si₃N₄(0001) with 6.0 NH₂ and 6.0 NH per nm².", "molecules": ["HF, hydrogen fluoride"], "series": [{"series": "A molecule breaks one of a surface atom's bonds (the etchant: HF; the surface: β-Si₃N₄(0001) with 6.0 NH₂ and 6.0 NH per nm²; the site: 1; the bond: to NH₂; the atom's end groups: (NH₂); the atom's bonds to the solid: 3)", "what_changes": "the proton's relay", "here": "HF"}, {"series": "A molecule breaks one of a surface atom's bonds (the etchant: HF; the proton's relay: HF; the atom's end groups: (NH₂); the atom's bonds to the solid: 3; the kind of bond: an end group's)", "what_changes": "the surface and its site", "here": "β-Si₃N₄(0001) with 6.0 NH₂ and 6.0 NH per nm²; site 1; (*N)₂(*NH)Si(NH₂); bond to NH₂"}], "method": {"slab": "The slab was cut from the bulk crystal, with five atomic planes. Its lowest layers are held at the bulk's places, and their cut bonds are capped with H. Its top was annealed with the learned potential PET-MAD-S 1.6, and r²SCAN+rVV10 then chose among several forms. For this record DFT relaxed all but the 60 held atoms of the slab's 159 (Si₄₅N₆₉H₄₅), in a periodic cell of 13.16 by 13.16 Å at 120° (1.50 nm²) that is 25 Å high.", "dft": "Plane-wave PAW DFT, with a cutoff of 570 eV (around which the plane waves fade out), the Γ point alone, Gaussian smearing of 0.01 eV and a dipole correction. Each gas is one molecule in a box, at the same cutoff. Structures were converged on r²SCAN+rVV10's own forces, to 0.03 eV/Å unless a doubt says otherwise, by our optimiser, in which a learned potential only chooses the next point. Each energy is then a single point with a search for lower electronic states, magnetic ones included. The values in HSE06-D3(BJ), rev-vdW-DF2, RPBE and ωB97M-V are such single points on r²SCAN+rVV10's structures, and not those methods' own minima or saddles. RPBE has no dispersion term, so can put a state that dispersion binds, as it does a large adsorbed molecule, far too high.", "search": "Paths were searched with the potential PET-MAD (PET-MAD-S 1.6, learned from r²SCAN without spin), with D3(BJ) added. From 1 choice of reacting atoms it relaxed 152 poses with the bonds half made, tried to climb from 2 of them to saddles, and drove the bonds from 16 other starts, and found 15 paths, repeats included. 7 of the lowest paths were then tried in DFT. The record gives one that runs downhill from the gas if there is one, and otherwise the lowest, preferring those without side reactions. Each saddle has a negative curvature in DFT, and was followed down on both sides. A lower path, or another reaction altogether, may exist. Any barrier between the gas and the path's start wasn't searched for in DFT. Beside those counts, a second search from 22 new starts, with another learned potential, offered DFT two further paths. The path that is given came from it. The lowest product was also sought by a second search, from new starts. Adsorbed forms were then sought again, by 350 relaxations on PET-MAD, this time also keeping those in which a proton passes to a base. Some began on the nearby NH₂ groups, which was only tried for hydrogen halides. DFT relaxed 4 of the new forms.", "clusters": "A value “on a cluster” is the slab's in ωB97M-V, plus the named method's less ωB97M-V's on H10F2N4Si, which is cut from each structure around the reacting atoms, with H on its 5 cut bonds. A gas is its own cluster. Those runs are the DFT code's, all-electron and scalar-relativistic, with the functionals in x2c-TZVPPall with added diffuse functions, and with no counterpoise correction. CCSD(T) is on restricted Hartree–Fock orbitals, with a frozen core and frozen natural orbitals, in x2c-TZVPPall, and MP2 adds the step to x2c-QZVPPall with diffuse functions, without extrapolating. Whatever the cluster leaves out, such as most of a molecule's binding by dispersion, stays the hybrid's. As a test of the cut, the change from r²SCAN+rVV10 to ωB97M-V in the reaction energy differs by 0.00 eV between cluster and slab, or 0% of that value.", "zero_point_terms": "They are harmonic, from the vibrations of 12 atoms at and around the reacting bonds, with all the others held.", "warnings": "The optimiser's points go through the program's interface for dynamics, which can warn of a trajectory's energy whenever the search jumps to an unrelated structure. A real change of electronic state at a given structure shows against its single point, and is then listed as a doubt."}, "known_errors": ["Where 17 saddles from the same search were set against experiments, mostly for small molecules on silicon and metals, r²SCAN+rVV10's energy from the gas was off by 0.38 eV on average (70% of their mean size), and too low in 16. Against seven measured activation energies of eliminations from silanes, halodisilanes and germanes in the gas, r²SCAN+rVV10 with zero-point terms was off by 0.18 eV on average (8%), and missed our mark on the changes between like reactions (0.28 eV off, or about 100% of their mean size). On those molecules ωB97M-V (7%) and CCSD(T) (5%) met our marks. The highest step of one atom's removal didn't predict the measured activation energies of eight whole etches of Si and SiO₂, and missed our mark. Three of those, all by halogens or their atoms, had a stage for which no path to a stable product was found, and the other five were off by 0.8 eV on average (about 80%).", "In a random 44 steps with a whole barrier, a harder search from another seed moved that by a mean 0.04 eV (3%), and lowered no highest saddle by over 0.05 eV, but in two it found only a barrier 0.3 or 0.5 eV (5 or 48%) higher. Of eight with a partial or stray path, it lowered one by 1.05 eV (75% of those barriers' mean). Of 11 with no barrier, it gave a saddle in one. ", "Energies are electronic ones, extrapolated to no smearing, with no zero-point, thermal or entropy terms and no spin–orbit coupling. They hold for this slab and coverage, and the slab's size wasn't varied for this case.", "A lower adsorbed form may still lie nearby. "], "doubts": ["The crystal's own narrow channels run straight through the slab, to its held back.", "Some of these results are doubtful; see the notes after them."], "reacting_bonds": {"mechanism_searched": "The reacting Si atom gains F, and the N atom from which it parts gains H. The proton goes by way of a second HF, which takes it and gives up one of its own.", "site_and_mechanism": "by a relay", "bonds_to_form": ["Si85–F160", "F162–H161", "N133–H163"], "bonds_to_break": ["F160–H161", "F162–H163", "Si85–N133"]}, "outcome": "Three saddles were found on the path.", "values": [{"quantity": "barrier, for a later part of the step", "definition": "The energy of saddle 2 less that of intermediate 1. It's the path's largest rise from a minimum to a later saddle. Each method takes its own largest such value, among the sound states that it calculated, so in rev-vdW-DF2 and RPBE it's from intermediate 1 to saddle 3.", "eV": {"r²SCAN+rVV10": 1.15, "CCSD(T) on a cluster": 1.15, "HSE06-D3(BJ)": 1.21, "rev-vdW-DF2": 1.17, "RPBE": 1.33, "ωB97M-V": 1.12}, "agreement": "The slab's 4 methods with dispersion span 0.09 eV, or 8% of r²SCAN+rVV10's value.", "zero_point_term_to_add_eV": {"r²SCAN+rVV10": 0.03}}, {"quantity": "saddle's energy from the gas, for a later part of the step", "definition": "The energy of saddle 2 less that of the reactants apart. It's negative where the saddle lies below the gas's level. Each method takes its own largest such value, among the sound states that it calculated, so in rev-vdW-DF2 it's from the reactants apart to saddle 3.", "eV": {"r²SCAN+rVV10": -0.52, "CCSD(T) on a cluster": -0.15, "HSE06-D3(BJ)": -0.32, "rev-vdW-DF2": -0.4, "RPBE": 0.34, "ωB97M-V": -0.3}, "agreement": "The slab's 4 methods with dispersion agree on the sign, and span 0.22 eV, or 42% of r²SCAN+rVV10's value. RPBE, without dispersion, has the opposite sign to r²SCAN+rVV10.", "zero_point_term_to_add_eV": {"r²SCAN+rVV10": 0.23}}, {"quantity": "reverse barrier, for a part of the step", "definition": "The energy of saddle 2 less that of the path's end. It's the largest such rise on the way back from the path's end. Each method takes its own largest such value, among the sound states that it calculated, so in rev-vdW-DF2 and RPBE it's from the path's end to saddle 3.", "eV": {"r²SCAN+rVV10": 1.33, "CCSD(T) on a cluster": 1.56, "HSE06-D3(BJ)": 1.31, "rev-vdW-DF2": 1.26, "RPBE": 1.71, "ωB97M-V": 1.44}, "agreement": "The slab's 4 methods with dispersion span 0.18 eV, or 14% of r²SCAN+rVV10's value.", "zero_point_term_to_add_eV": {"r²SCAN+rVV10": 0.06}}, {"quantity": "adsorption energy", "definition": "The energy of intermediate 1 less that of the reactants apart. It's negative where the gas binds, and includes a proton's move to a base. Only places near the reacting sites were searched.", "eV": {"r²SCAN+rVV10": -1.68, "CCSD(T) on a cluster": -1.3, "HSE06-D3(BJ)": -1.53, "rev-vdW-DF2": -1.58, "RPBE": -0.99, "ωB97M-V": -1.42}, "agreement": "The slab's 4 methods with dispersion agree on the sign, and span 0.26 eV, or 15% of r²SCAN+rVV10's value. RPBE, without dispersion, has the same sign as r²SCAN+rVV10.", "zero_point_term_to_add_eV": {"r²SCAN+rVV10": 0.2}}, {"quantity": "reaction energy", "definition": "The energy of the products apart less that of the reactants apart. It's negative where the step releases energy. The surface after was relaxed from this path's end, and may not be in its lowest form.", "eV": {"r²SCAN+rVV10": -1.04, "CCSD(T) on a cluster": -0.99, "HSE06-D3(BJ)": -0.89, "rev-vdW-DF2": -0.94, "RPBE": -1.14, "ωB97M-V": -0.99}, "agreement": "The slab's 4 methods with dispersion agree on the sign, and span 0.15 eV, or 14% of r²SCAN+rVV10's value. RPBE, without dispersion, has the same sign as r²SCAN+rVV10.", "zero_point_term_to_add_eV": {"r²SCAN+rVV10": 0.03}}, {"quantity": "reaction energy before anything leaves", "definition": "The energy of the path's end less that of the reactants apart.", "eV": {"r²SCAN+rVV10": -1.85, "CCSD(T) on a cluster": -1.71, "HSE06-D3(BJ)": -1.63, "rev-vdW-DF2": -1.66, "RPBE": -1.37, "ωB97M-V": -1.74}, "agreement": "The slab's 4 methods with dispersion agree on the sign, and span 0.22 eV, or 12% of r²SCAN+rVV10's value. RPBE, without dispersion, has the same sign as r²SCAN+rVV10.", "zero_point_term_to_add_eV": {"r²SCAN+rVV10": 0.16}}, {"quantity": "desorption energy of what leaves", "definition": "The energy of the products apart less that of the path's end. It includes the surface's relaxation afterwards, and no barrier to it was searched for.", "eV": {"r²SCAN+rVV10": 0.81, "CCSD(T) on a cluster": 0.73, "HSE06-D3(BJ)": 0.74, "rev-vdW-DF2": 0.72, "RPBE": 0.22, "ωB97M-V": 0.76}, "agreement": "The slab's 4 methods with dispersion agree on the sign, and span 0.09 eV, or 11% of r²SCAN+rVV10's value. RPBE, without dispersion, has the same sign as r²SCAN+rVV10.", "zero_point_term_to_add_eV": {"r²SCAN+rVV10": -0.13}}], "rate_constants": {"about": "log₁₀ of rates in s⁻¹ over one saddle at one site, by harmonic transition-state theory. Each takes its method's energies, and r²SCAN+rVV10's quantum vibrations of the atoms that the zero-point terms cover, with those under 50 cm⁻¹ raised to that. The spread is that of the methods with dispersion. It isn't the whole error, since tunnelling, other paths, anharmonic motion and the other atoms' entropy are left out. None is given where a barrier is too low for the theory, or from a molecule that the method binds by under 3kT. They haven't been checked against measurements, and aren't rates of growth or etching.", "tables": [{"of": "From intermediate 1 over saddle 2. That saddle is only a later part's, and an earlier one may lie higher.", "rates": [{"celsius": 25, "log10_per_second": {"r²SCAN+rVV10": -7.5, "CCSD(T) on a cluster": -7.4, "HSE06-D3(BJ)": -8.3, "rev-vdW-DF2": -7.4, "RPBE": -10.3, "ωB97M-V": -6.8}, "spread_in_decades": 1.5}, {"celsius": 250, "log10_per_second": {"r²SCAN+rVV10": 1.2, "CCSD(T) on a cluster": 1.3, "HSE06-D3(BJ)": 0.7, "rev-vdW-DF2": 1.3, "RPBE": -0.4, "ωB97M-V": 1.6}, "spread_in_decades": 0.9}, {"celsius": 600, "log10_per_second": {"r²SCAN+rVV10": 5.9, "CCSD(T) on a cluster": 5.9, "HSE06-D3(BJ)": 5.6, "rev-vdW-DF2": 5.9, "RPBE": 4.9, "ωB97M-V": 6.1}, "spread_in_decades": 0.5}]}, {"of": "Backwards from the path's end over saddle 2. The molecule can desorb instead, so this doesn't rank gases by how readily they react. That saddle is only a later part's, and an earlier one may lie higher.", "rates": [{"celsius": 25, "log10_per_second": {"r²SCAN+rVV10": -12.1, "CCSD(T) on a cluster": -16.0, "HSE06-D3(BJ)": -11.7, "rev-vdW-DF2": -10.5, "RPBE": -18.4, "ωB97M-V": -14.0}, "spread_in_decades": 5.5}, {"celsius": 250, "log10_per_second": {"r²SCAN+rVV10": -2.5, "CCSD(T) on a cluster": -4.7, "HSE06-D3(BJ)": -2.2, "rev-vdW-DF2": -1.5, "RPBE": null, "ωB97M-V": -3.5}, "spread_in_decades": 3.2}, {"celsius": 600, "log10_per_second": {"r²SCAN+rVV10": 2.6, "CCSD(T) on a cluster": 1.2, "HSE06-D3(BJ)": 2.7, "rev-vdW-DF2": 3.1, "RPBE": null, "ωB97M-V": 1.9}, "spread_in_decades": 1.9}]}]}, "notes": ["Where two minima follow each other on the path, the saddle between them wasn't located. They can differ in conformation or in bonding.", "A separate search over sites and conformers found no product of this equation alone that lies more than 0.05 eV below this path's."], "states": {"about": "All of these are r²SCAN+rVV10's, unless a key names another method. An atom's number is its place in the cell, and a bonded neighbour is any atom within about 1.3 times the sum of the covalent radii, which at a saddle can be a mere contact. Energies count from the surface before the step, with any arriving gas far away. An imaginary wavenumber is from DFT's curvature along a direction that the optimiser's model gave, so its size is a lower limit. Stiff vibrations are the harmonic ones above 1300 cm⁻¹, of the atoms around the reacting bonds alone. A slab's gap and edges are those of the whole thin slab at its k-points, surface states and underside included, so they aren't the material's own. Where a molecule has no bound empty level, its LUMO is a state of its box. The dipole is the whole cell's, and is positive where its positive end is on top.", "in_order": [{"state": "the surface before the step", "is": "a minimum", "lengths_Å": {"Si85–N133": 1.73}, "stiff_vibrations_per_cm": [1535, 3418, 3527, 3625], "bonded_neighbours_Å": {"Si85": "N99 1.71, N94 1.73, N133 1.73, N79 1.73", "N133": "H139 1.01, H136 1.01, Si85 1.73"}, "bader_charges_e": {"Si85": 3.22, "N133": -1.57}, "gap_eV": {"r²SCAN+rVV10": 3.73, "HSE06-D3(BJ)": 4.21}, "band_edges_from_the_vacuum_eV": {"r²SCAN+rVV10": {"highest_filled": -4.25, "lowest_empty": -0.52}, "HSE06-D3(BJ)": {"highest_filled": -4.84, "lowest_empty": -0.63}}, "dipole_e_Å": 0.76}, {"state": "the first arriving gas", "is": "a molecule of HF", "lengths_Å": {"F160–H161": 0.92}, "stiff_vibrations_per_cm": [4095], "bonded_neighbours_Å": {"F160": "H161 0.92", "H161": "F160 0.92"}, "bader_charges_e": {"F160": -0.72, "H161": 0.72}, "homo_lumo_gap_eV": {"r²SCAN+rVV10": 9.73, "HSE06-D3(BJ)": 10.74}}, {"state": "the second arriving gas", "is": "a molecule of HF", "lengths_Å": {"F162–H163": 0.92}, "stiff_vibrations_per_cm": [4095], "bonded_neighbours_Å": {"F162": "H163 0.92", "H163": "F162 0.92"}, "bader_charges_e": {"F162": -0.72, "H163": 0.72}, "homo_lumo_gap_eV": {"r²SCAN+rVV10": 9.73, "HSE06-D3(BJ)": 10.74}}, {"state": "the path's start", "is": "a minimum", "energy_eV": -1.6, "lengths_Å": {"Si85–F160": 3.9, "F162–H161": 1.29, "N133–H163": 1.08, "F160–H161": 1.03, "F162–H163": 1.47, "Si85–N133": 1.81}, "stiff_vibrations_per_cm": [1421, 1564, 1676, 2048, 2537, 3329, 3366, 3484], "bonded_neighbours_Å": {"Si85": "N94 1.69, N99 1.70, N79 1.71, N133 1.81", "N133": "H136 1.02, H139 1.03, H163 1.08, Si85 1.81", "F160": "H161 1.03", "H161": "F160 1.03", "F162": "none", "H163": "N133 1.08"}, "bader_charges_e": {"Si85": 3.22, "N133": -1.47, "F160": -0.81, "H161": 0.73, "F162": -0.8, "H163": 0.56, "sum over the atoms from the gas": -0.32}, "gap_eV": {"r²SCAN+rVV10": 4.21, "HSE06-D3(BJ)": 4.77}, "dipole_e_Å": -0.12}, {"state": "saddle 1", "is": "a saddle", "energy_eV": -1.59, "lengths_Å": {"Si85–F160": 3.76, "F162–H161": 1.18, "N133–H163": 1.05, "F160–H161": 1.12, "F162–H163": 1.67, "Si85–N133": 1.82}, "angles_deg": {"H161–F160–Si85": 70, "N133–Si85–F160": 42, "F160–H161–F162": 170, "H163–F162–H161": 83, "F162–H163–N133": 145, "Si85–N133–H163": 107}, "imaginary_wavenumber_per_cm": 84, "bonded_neighbours_Å": {"Si85": "N94 1.69, N99 1.70, N79 1.71, N133 1.82", "N133": "H136 1.03, H139 1.03, H163 1.05, Si85 1.82", "F160": "H161 1.12", "H161": "F160 1.12, F162 1.18", "F162": "H161 1.18", "H163": "N133 1.05"}, "bader_charges_e": {"Si85": 3.22, "N133": -1.47, "F160": -0.81, "H161": 0.72, "F162": -0.8, "H163": 0.52}, "gap_eV": {"r²SCAN+rVV10": 4.24, "HSE06-D3(BJ)": 4.8}, "dipole_e_Å": -0.13}, {"state": "intermediate 1", "is": "a minimum", "energy_eV": -1.68, "lengths_Å": {"Si85–F160": 3.72, "F162–H161": 1.02, "N133–H163": 1.02, "F160–H161": 1.32, "F162–H163": 2.6, "Si85–N133": 1.82}, "stiff_vibrations_per_cm": [1431, 1583, 1673, 2233, 2610, 3125, 3357, 3494], "bonded_neighbours_Å": {"Si85": "N94 1.69, N99 1.70, N79 1.71, N133 1.82", "N133": "H163 1.02, H139 1.04, H136 1.08, Si85 1.82", "F160": "none", "H161": "F162 1.02", "F162": "H161 1.02", "H163": "N133 1.02"}, "bader_charges_e": {"Si85": 3.21, "N133": -1.47, "F160": -0.8, "H161": 0.73, "F162": -0.81, "H163": 0.42}, "gap_eV": {"r²SCAN+rVV10": 4.17, "HSE06-D3(BJ)": 4.71}, "dipole_e_Å": 0.03}, {"state": "saddle 2", "is": "a saddle", "energy_eV": -0.52, "lengths_Å": {"Si85–F160": 2.23, "F162–H161": 0.99, "N133–H163": 1.03, "F160–H161": 1.41, "F162–H163": 3.92, "Si85–N133": 1.9}, "angles_deg": {"H161–F160–Si85": 100, "N133–Si85–F160": 67, "F160–H161–F162": 172, "H163–F162–H161": 62, "F162–H163–N133": 44, "Si85–N133–H163": 112}, "imaginary_wavenumber_per_cm": 171, "stiff_vibrations_per_cm": [1362, 1615, 1662, 2813, 3042, 3278, 3362, 3536], "bonded_neighbours_Å": {"Si85": "N99 1.73, N94 1.73, N79 1.75, N133 1.90, F160 2.23", "N133": "H136 1.01, H163 1.03, H139 1.04, Si85 1.90", "F160": "Si85 2.23", "H161": "F162 0.99", "F162": "H161 0.99", "H163": "N133 1.03"}, "bader_charges_e": {"Si85": 3.19, "N133": -1.38, "F160": -0.82, "H161": 0.74, "F162": -0.8, "H163": 0.45}, "gap_eV": {"r²SCAN+rVV10": 3.97, "HSE06-D3(BJ)": 4.49}, "dipole_e_Å": 0.32}, {"state": "intermediate 2", "is": "a minimum", "energy_eV": -0.67, "lengths_Å": {"Si85–F160": 1.77, "F162–H161": 0.95, "N133–H163": 1.03, "F160–H161": 1.53, "F162–H163": 4.06, "Si85–N133": 2.03}}, {"state": "intermediate 3", "is": "a minimum", "energy_eV": -0.67, "lengths_Å": {"Si85–F160": 1.75, "F162–H161": 0.95, "N133–H163": 1.02, "F160–H161": 1.59, "F162–H163": 3.66, "Si85–N133": 2.03}}, {"state": "saddle 3", "is": "a saddle", "energy_eV": -0.59, "lengths_Å": {"Si85–F160": 1.71, "F162–H161": 0.95, "N133–H163": 1.02, "F160–H161": 1.61, "F162–H163": 2.85, "Si85–N133": 2.32}, "angles_deg": {"H161–F160–Si85": 107, "N133–Si85–F160": 68, "F160–H161–F162": 173, "H163–F162–H161": 62, "F162–H163–N133": 117, "Si85–N133–H163": 108}, "imaginary_wavenumber_per_cm": 163, "stiff_vibrations_per_cm": [1627, 1640, 3346, 3444, 3548, 3559, 3599], "bonded_neighbours_Å": {"Si85": "F160 1.71, N99 1.73, N79 1.74, N94 1.75, N133 2.32", "N133": "H136 1.01, H139 1.01, H163 1.02, Si85 2.32", "F160": "Si85 1.71", "H161": "F162 0.95", "F162": "H161 0.95", "H163": "N133 1.02"}, "bader_charges_e": {"Si85": 3.23, "N133": -1.14, "F160": -0.89, "H161": 0.74, "F162": -0.78, "H163": 0.36}, "gap_eV": {"r²SCAN+rVV10": 3.83, "HSE06-D3(BJ)": 4.34}, "dipole_e_Å": 0.5}, {"state": "the path's end", "is": "a minimum", "energy_eV": -1.85, "lengths_Å": {"Si85–F160": 1.64, "F162–H161": 0.94, "N133–H163": 1.01, "F160–H161": 1.66, "F162–H163": 2.47, "Si85–N133": 4.02}, "stiff_vibrations_per_cm": [1656, 1674, 3454, 3457, 3575, 3585, 3658], "bonded_neighbours_Å": {"Si85": "F160 1.64, N99 1.69, N94 1.70, N79 1.70", "N133": "H139 1.01, H163 1.01, H136 1.01", "F160": "Si85 1.64", "H161": "F162 0.94", "F162": "H161 0.94", "H163": "N133 1.01"}, "bader_charges_e": {"Si85": 3.26, "N133": -1.09, "F160": -0.89, "H161": 0.74, "F162": -0.78, "H163": 0.37}, "gap_eV": {"r²SCAN+rVV10": 3.91, "HSE06-D3(BJ)": 4.42}, "dipole_e_Å": 0.45}, {"state": "the surface after the step", "is": "a minimum", "lengths_Å": {"Si85–F160": 1.61}, "stiff_vibrations_per_cm": [3404], "bonded_neighbours_Å": {"Si85": "F160 1.61, N99 1.70, N94 1.71, N79 1.72", "F160": "Si85 1.61"}, "bader_charges_e": {"Si85": 3.26, "F160": -0.89}, "gap_eV": {"r²SCAN+rVV10": 3.88, "HSE06-D3(BJ)": 4.37}, "band_edges_from_the_vacuum_eV": {"r²SCAN+rVV10": {"highest_filled": -4.42, "lowest_empty": -0.54}, "HSE06-D3(BJ)": {"highest_filled": -5.01, "lowest_empty": -0.65}}, "dipole_e_Å": 0.62}, {"state": "the first leaving gas", "is": "a molecule of HF", "lengths_Å": {"F162–H161": 0.92}, "stiff_vibrations_per_cm": [4093], "bonded_neighbours_Å": {"H161": "F162 0.92", "F162": "H161 0.92"}, "bader_charges_e": {"H161": 0.72, "F162": -0.72}, "homo_lumo_gap_eV": {"r²SCAN+rVV10": 9.73, "HSE06-D3(BJ)": 10.74}}, {"state": "the second leaving gas", "is": "a molecule of NH₃", "lengths_Å": {"N133–H163": 1.01}, "stiff_vibrations_per_cm": [1669, 1669, 3475, 3591, 3592], "bonded_neighbours_Å": {"N133": "H136 1.01, H139 1.01, H163 1.01", "H163": "N133 1.01"}, "bader_charges_e": {"N133": -1.05, "H163": 0.35}, "homo_lumo_gap_eV": {"r²SCAN+rVV10": 6.23, "HSE06-D3(BJ)": 6.76}}]}, "structures": {"about": "Positions in Å of the reacting groups and the atoms that hold them, with the vacuum along +z. The minima and saddles are r²SCAN+rVV10's. The slab is periodic in its plane, so two bonded atoms may be printed a cell apart.", "the path's start": "N79 1.96 1.37 11.53; Si85 1.54 2.26 12.93; N94 2.20 3.81 13.15; N99 -0.15 2.40 12.94; N133 1.89 1.33 14.45; H136 2.87 1.37 14.74; H139 1.63 0.35 14.32; F160 3.37 2.90 16.32; H161 2.33 2.96 16.38; F162 1.05 2.88 16.24; H163 1.37 1.85 15.24", "saddle 1": "N79 1.96 1.37 11.54; Si85 1.54 2.27 12.93; N94 2.20 3.81 13.14; N99 -0.16 2.41 12.94; N133 1.89 1.31 14.44; H136 2.85 1.42 14.79; H139 1.67 0.32 14.28; F160 3.58 2.63 16.06; H161 2.51 2.88 16.27; F162 1.34 3.02 16.33; H163 1.35 1.77 15.21", "saddle 2": "N79 1.90 1.34 11.63; Si85 1.45 2.16 13.10; N94 2.18 3.72 13.21; N99 -0.20 2.61 12.87; N133 0.87 0.88 14.40; H136 1.19 1.10 15.33; H139 1.32 0.00 14.09; F160 3.06 1.55 14.52; H161 2.78 2.43 15.58; F162 2.45 3.01 16.30; H163 -0.15 0.78 14.40", "saddle 3": "N79 1.92 1.34 11.60; Si85 1.52 2.13 13.09; N94 2.18 3.76 13.17; N99 -0.16 2.54 12.93; N133 0.58 0.60 14.57; H136 1.25 -0.14 14.73; H139 -0.29 0.19 14.28; F160 2.67 1.58 14.23; H161 2.52 2.50 15.54; F162 2.31 3.01 16.31; H163 0.40 1.08 15.45", "the path's end": "N79 1.98 1.39 11.53; Si85 1.54 2.25 12.93; N94 2.19 3.81 13.15; N99 -0.14 2.36 12.95; N133 0.25 0.42 16.27; H136 0.85 0.01 15.56; H139 0.03 -0.30 16.94; F160 2.07 1.46 14.26; H161 2.24 2.52 15.53; F162 2.29 3.05 16.30; H163 0.81 1.12 16.75"}, "notes_on_the_results": {"doubts": ["At the path's start F162–H163 parted already. No saddle was located for that, and one may lie higher."]}, "run_times": ["search for the step's paths with the learned potential PET-MAD and D3(BJ) (163 atoms): 5,637 s on 16 vCPUs (AMD EPYC).", "starts for a second search with the learned potential PET-MAD and D3(BJ) (163 atoms): 511 s on 8 vCPUs (AMD EPYC).", "searches for saddles and their ends with a learned potential, and not DFT (163 atoms): 80 s on one shared H100.", "single points on a second search's paths with the learned potential PET-MAD and D3(BJ) (163 atoms): 315 s on 4 vCPUs (AMD EPYC).", "r²SCAN+rVV10 relaxation, with the learned potential PET-MAD choosing the steps, 10 runs (157 to 163 atoms): 33 to 244 s each on 16 vCPUs (AMD EPYC, Intel Xeon).", "r²SCAN+rVV10 single point, with a search for lower electronic states, 18 runs (157 to 163 atoms): 47 to 210 s each on 16 vCPUs (AMD EPYC, Intel Xeon).", "r²SCAN+rVV10 relaxation of a molecule in the DFT code, with the learned potential PET-MAD choosing the steps, 4 runs (2 to 4 atoms): 11 to 27 s each on 8 vCPUs (AMD EPYC).", "r²SCAN+rVV10 single point of a molecule in the DFT code, with a search for lower electronic states, 4 runs (2 to 4 atoms): 17 to 26 s each on 8 vCPUs (AMD EPYC).", "r²SCAN+rVV10 search for saddles and their ends in the DFT code, with the learned potential PET-MAD choosing the steps (163 atoms): 2,470 s on 16 vCPUs (AMD EPYC).", "search for the lowest product with the learned potential PET-MAD and D3(BJ), 2 runs (161 to 163 atoms): 354 to 442 s each on 16 vCPUs (AMD EPYC).", "first guesses at the step's saddles with the learned potential PET-MAD and D3(BJ) (161 atoms): 497 s on 16 vCPUs (Intel Xeon).", "relaxations with a learned potential, and not DFT (157 atoms): 25 s on one shared H100.", "checks of the proposed structures with the learned potential PET-MAD and D3(BJ) (161 atoms): 54 s on 8 vCPUs (AMD EPYC).", "rev-vdW-DF2 single point of a molecule in the DFT code, with a search for lower electronic states, 3 runs (2 to 4 atoms): 9 to 17 s each on 8 vCPUs (AMD EPYC).", "RPBE single point of a molecule in the DFT code, with a search for lower electronic states, 3 runs (2 to 4 atoms): 6 to 10 s each on 8 vCPUs (AMD EPYC).", "HSE06-D3(BJ) single point of a molecule in the DFT code, with a search for lower electronic states, 3 runs (2 to 4 atoms): 10 to 20 s each on 8 vCPUs (AMD EPYC).", "ωB97M-V single point of a molecule in the DFT code, with a search for lower electronic states, 3 runs (2 to 4 atoms): 29 to 48 s each on 8 vCPUs (AMD EPYC).", "rev-vdW-DF2 single point, with a search for lower electronic states (159 atoms): 31 s on 16 vCPUs (AMD EPYC).", "RPBE single point, with a search for lower electronic states (159 atoms): 23 s on 16 vCPUs (AMD EPYC).", "HSE06-D3(BJ) single point, with a search for lower electronic states (159 atoms): 17 s on one H200.", "ωB97M-V single point, with a search for lower electronic states (159 atoms): 26 s on one H200.", "rev-vdW-DF2 single points on 7 structures in the DFT code, with a search for lower electronic states (163 atoms): 552 s on 16 vCPUs (Intel Xeon).", "RPBE single points on 7 structures in the DFT code, with a search for lower electronic states (163 atoms): 265 s on 16 vCPUs (Intel Xeon).", "HSE06-D3(BJ) single points on 7 structures in the DFT code, with a search for lower electronic states (163 atoms): 88 s on one H200.", "ωB97M-V single points on 7 structures in the DFT code, with a search for lower electronic states (163 atoms): 174 s on one H200.", "r²SCAN+rVV10 force constants by finite differences in the DFT code, 8 runs (157 to 163 atoms): 301 to 883 s each on 16 vCPUs (AMD EPYC).", "r²SCAN+rVV10 force constants by finite differences in the DFT code, 3 runs (2 to 4 atoms): 25 to 42 s each on 8 vCPUs (AMD EPYC).", "search for adsorbed complexes with the learned potential PET-MAD and D3(BJ), 3 runs (163 atoms): 732 to 1,084 s each on 16 vCPUs (AMD EPYC, Intel Xeon).", "single points of a molecule or a capped cluster in HSE06-D3(BJ), ωB97M-V, r²SCAN+rVV10, in a triple-zeta basis, in the DFT code, 11 runs (2 to 17 atoms): 3 to 15 s each on 8 vCPUs (AMD EPYC).", "CCSD(T) of a molecule or a capped cluster in a triple-zeta basis, with MP2 in a quadruple-zeta one, in the DFT code, 5 runs (2 to 13 atoms): 4 to 46 s each on 8 vCPUs (AMD EPYC).", "CCSD(T) of a molecule or a capped cluster in a triple-zeta basis, with MP2 in a quadruple-zeta one, in the DFT code, 6 runs (17 atoms): 36 to 53 s each on 16 vCPUs (AMD EPYC, Intel Xeon)."]}